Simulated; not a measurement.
{"series": "CCCH(O)O*, on the clean faces of conductors", "what_changes": "the face", "about": "These values are gathered from the members' own records, and the series may have further members that aren't given here. A pair of members is compared in the methods that have both. The methods disagree on it if two put it in opposite orders, each by more than any stated margin, and it's otherwise too close to tell if one is within that margin. Signs are counted likewise. A percentage is null where the mean size is within the margin. Agreement between methods doesn't show that they're right.", "quantities": [{"quantity": "the energy of 3 CH4(g) + 2 H2O(g) → CCCH(O)O* + 7.5 H2(g), in eV", "methods_and_checks": ["Plane-wave PAW DFT. rev-vdW-DF2 made the structures and vibrations, from starts that learned potentials proposed, and r²SCAN+rVV10, optB88-vdW and RPBE are single points on those structures. optB88-vdW is close kin to rev-vdW-DF2, so their agreement shows little, and RPBE has no dispersion, so it binds large fragments too weakly. A star marks what is adsorbed. Each fragment is alone in its cell on a clean face, where a film that grows is crowded and rough. Energies are electronic, with no zero-point energy unless they say so. Against 9 binding energies of H, O and small molecules on Ru, Rh and Ir, derived from measurements, the mean absolute error was 0.33 eV (29% of the mean size) in rev-vdW-DF2, 0.49 (43%) in r²SCAN+rVV10, 0.33 (29%) in optB88-vdW and 0.29 (25%) in RPBE. In rev-vdW-DF2, all of them were too strong. RPBE's error is mostly that of NH₃ and two alkanes, which it binds too weakly or not at all. In rev-vdW-DF2, 7 differences between them of over 0.2 eV (0.61 on average) were 25% off, and 100% had the right sign. So rev-vdW-DF2 missed our pass mark (0.2 eV and 25%, with differences under 50% off and 85% right in sign). Trends between faces are barely tested. No measured case had a halogen, a precursor or a large ligand, or was on Mo or a compound."], "members": [{"member": "Ir(100)", "rev-vdW-DF2": 4.75, "r²SCAN+rVV10": 4.98, "optB88-vdW": 4.77, "RPBE": 6.58}, {"member": "Mo(321)", "rev-vdW-DF2": 1.61, "r²SCAN+rVV10": 1.82, "optB88-vdW": 1.59, "RPBE": 3.57}], "agreement": {"margin": 0.05, "all methods but RPBE": {"on_each_member's_sign": {"agree": 2, "disagree": 0}, "on_each_pair's_order": {"agree": 1, "disagree": 0}}, "all methods": {"on_each_member's_sign": {"agree": 2, "disagree": 0}, "on_each_pair's_order": {"agree": 1, "disagree": 0}}, "r²SCAN+rVV10 against rev-vdW-DF2": {"on_each_member's_sign": {"agree": 2, "disagree": 0}, "on_each_pair's_order": {"agree": 1, "disagree": 0}, "mean_difference": 0.22, "mean_absolute_difference_as_percent_of_the_mean_size": 6.9, "mean_absolute_difference_in_changes_between_members_as_percent_of_their_mean_size": 0.6}, "optB88-vdW against rev-vdW-DF2": {"on_each_member's_sign": {"agree": 2, "disagree": 0}, "on_each_pair's_order": {"agree": 1, "disagree": 0}, "mean_difference": 0.0, "mean_absolute_difference_as_percent_of_the_mean_size": 0.6, "mean_absolute_difference_in_changes_between_members_as_percent_of_their_mean_size": 1.3}, "RPBE against rev-vdW-DF2": {"on_each_member's_sign": {"agree": 2, "disagree": 0}, "on_each_pair's_order": {"agree": 1, "disagree": 0}, "mean_difference": 1.9, "mean_absolute_difference_as_percent_of_the_mean_size": 59.6, "mean_absolute_difference_in_changes_between_members_as_percent_of_their_mean_size": 4.1}}}]}